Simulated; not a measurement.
{"formula": "C9H13EuN4O9", "space_group": "P-1", "property": "plasma frequency and Fermi velocity", "method": {"name": "r²SCAN+rVV10", "program": "The DFT code and BoltzTraP2 26.3.1", "known_error": "In our tests on 28 metals, its plasma frequencies missed the measured ones by 13% in the median and were mostly too high, most of all in the magnets Fe and FeSn, at 1.7 and 2.6 times the measured."}, "notes": ["BoltzTraP2 interpolated the bands from 487 irreducible k-points. The sums over the Fermi surface are at 300 K, without spin–orbit coupling. The plasma frequency is Drude's, unscreened. All electrons are taken to have one mean free path λ, which isn't calculated. Correlations that make electrons heavier are left out.", "These are the figures of the magnetic order that is given, and can change much with that order.", "The remaining notes are on the crystal's structure and ground state.", "r²SCAN can make the volume of a compound of divalent Eu 5% too small. It also binds trivalent Eu too weakly, by about 0.6 eV for each Eu atom beyond its usual error, in our test against measurement."], "caution": "Some of these results are doubtful; see the notes after them.", "values": {"plasma_frequency_eV": 0.3, "rms_fermi_velocity_1e5_m_per_s": 0.46, "resistivity_times_mean_free_path_1e-16_ohm_m2": 369, "lowest_plasma_frequency_eV": 0.06, "highest_plasma_frequency_eV": 0.52, "resistivity_times_mean_free_path_along_best_axis_1e-16_ohm_m2": 149, "resistivity_times_mean_free_path_along_worst_axis_1e-16_ohm_m2": null, "spin_polarisation_of_current_percent": 44}, "structure": {"cell": {"a": 7.798, "b": 9.658, "c": 10.328, "alpha": 117.95, "beta": 106.82, "gamma": 94.99}, "sites": [["Eu", "2i", 0.215, 0.2074, 0.3083], ["C", "2i", 0.0087, 0.5846, 0.2715], ["C", "2i", 0.0187, 0.1941, 0.9522], ["C", "2i", 0.0504, 0.7022, 0.2352], ["C", "2i", 0.0632, 0.3131, 0.905], ["C", "2i", 0.1379, 0.5956, 0.4164], ["C", "2i", 0.1495, 0.5447, 0.8281], ["C", "2i", 0.2207, 0.4425, 0.0048], ["C", "2i", 0.2666, 0.5577, 0.9664], ["C", "2i", 0.4322, 0.6917, 0.0735], ["O", "2i", 0.0747, 0.1197, 0.4471], ["O", "2i", 0.1244, 0.8702, 0.8244], ["O", "2i", 0.1341, 0.9146, 0.1294], ["O", "2i", 0.1378, 0.2108, 0.0741], ["O", "2i", 0.1569, 0.4666, 0.4136], ["O", "2i", 0.2213, 0.7372, 0.535], ["O", "2i", 0.4416, 0.0829, 0.4067], ["O", "2i", 0.4442, 0.3856, 0.5771], ["O", "2i", 0.4966, 0.2759, 0.2595], ["N", "2i", 0.3287, 0.1446, 0.7212], ["N", "2i", 0.3422, 0.1048, 0.8283], ["N", "2i", 0.4695, 0.272, 0.7792], ["N", "2i", 0.4903, 0.2047, 0.9586], ["H", "2i", 0.0385, 0.8491, 0.5415], ["H", "2i", 0.1473, 0.1191, 0.5423], ["H", "2i", 0.1551, 0.9093, 0.936], ["H", "2i", 0.1719, 0.8043, 0.3147], ["H", "2i", 0.1778, 0.6361, 0.7988], ["H", "2i", 0.2045, 0.9532, 0.8203], ["H", "2i", 0.3078, 0.4525, 0.1131], ["H", "2i", 0.4285, 0.9684, 0.3417], ["H", "2i", 0.3858, 0.7322, 0.6769], ["H", "2i", 0.4469, 0.5006, 0.6331], ["H", "2i", 0.4606, 0.3482, 0.6535], ["H", "2i", 0.4285, 0.8628, 0.5604], ["H", "2i", 0.4954, 0.2394, 0.1523]], "relaxed_in": "r²SCAN+rVV10", "starting_structure": "a measured one from the Crystallography Open Database"}, "ground_state": {"method": "r²SCAN+rVV10", "program": "dft", "energy_above_hull_meV_per_atom": 157, "magnetic_order": "ferromagnetic", "kind_of_order_is_decided_in_this_method": false}, "notes_on_the_results": {"notes": ["The plasma frequency is 0.52 eV along a, 0.08 at 10° from [01−1] and 0.06 at 22° from [011], with a root mean square of 0.30.", "The resistivity times λ is 149 × 10⁻¹⁶ Ω m² at 2° from a, 1100 at 12° from b and 1900 at 10° from the normal to the ab plane, with a harmonic mean of 369. A product of over 999 isn't given as a value, since it is only rough, and the k-mesh's noise can make it far too low.", "The mean plasma frequency is 0.26 eV for the majority spin and 0.16 eV for the minority spin, which add in squares. In these sums the two spins have 0.13 and 0.02 states per eV and atom, with root-mean-square velocities of 0.42 and 0.63 × 10⁵ m/s. With one relaxation time, the current's spin polarisation is 44%, in favour of the majority spin.", "A plasma frequency under 0.2 eV may be mostly the k-mesh's noise.", "r²SCAN+rVV10 puts europium's filled 4f states too high, so the real crystal may be a semiconductor, with no Fermi surface.", "The remaining notes are on the crystal's structure and ground state.", "Its Eu has a moment of about 6 μB, which marks it as trivalent, or nearly so. The real trivalent ion has no moment in its ground state, since its orbital moment, which is left out here, cancels its spin. r²SCAN+rVV10 also puts its one empty majority-spin 4f level at or just above the Fermi level, which closes any real gap or makes it far too narrow.", "The magnetic order is undecided, since the lowest states are too close to rank with confidence.", "The ground state's Fermi level lies about 0.1 eV below a gap of about 3.1 eV, with 2 holes between them for every 72 atoms. A functional without exact exchange, or a high symmetry, can spread out a carrier that the real crystal traps. r²SCAN puts europium's filled 4f states too high, which often closes a gap, and then makes its magnetic order unreliable. In that functional the crystal's electrons nearly fill whole bands, so the real one may well be a semiconductor.", "r²SCAN+rVV10 can choose the wrong magnetic order in a metal."]}, "run_times": {"this_property": ["r²SCAN+rVV10 single point with band energies, 8 runs (72 atoms, 192 k-points, spin-polarised): from 3.6 min (bands at 244 k-points) to 5.1 min (bands at 160 k-points) on 16 vCPUs (AMD EPYC), summing to 35 min.", "BoltzTraP2, band interpolation and Boltzmann transport, 3 runs (72 atoms, 6 bands): from 2 s (76 irreducible k-points) to 3 s (487 irreducible k-points) on 4 vCPUs (AMD EPYC), summing to 7 s.", "Together these used 9.3 vCPU-hours."]}}